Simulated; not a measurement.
{"formula": "CsBaVS4", "space_group": "Pnma", "property": "band gap under pressure", "method": {"name": "r²SCAN+rVV10, from cells of slightly less and more volume with the shape and atoms relaxed, at 0 K", "program": "dft", "known_error": "In our tests of r²SCAN on nine mostly stiff crystals without moments, the gap's dE/d ln V was on average 1.0 eV from the measured one and its dE/dP 7 meV per GPa, though a soft crystal's error per GPa can be many times that."}, "notes": ["The remaining notes are on the crystal's structure and ground state.", "The gap in r²SCAN+rVV10 is typically 20 to 30% too narrow, by our tests."], "structure": {"cell": {"a": 11.838, "b": 6.819, "c": 10.017}, "sites": [["Cs", "4c", 0.0657, 0.25, 0.1313], ["Ba", "4c", 0.1524, 0.25, 0.5941], ["V", "4c", 0.3289, 0.25, 0.8802], ["S", "4c", 0.4203, 0.25, 0.0647], ["S", "4c", 0.4395, 0.25, 0.7103], ["S", "8d", 0.2226, -0.0021, 0.8662]], "relaxed_in": "r²SCAN+rVV10", "starting_structure": "a calculated one from the Materials Project"}, "values": {"gap_slope_with_pressure_meV_per_GPa": -46.4, "gap_slope_with_log_volume_eV": 1.22, "least_direct_gap_slope_with_log_volume_eV": 1.24, "hydrostatic_bulk_modulus_GPa": 26.3}, "ground_state": {"method": "r²SCAN+rVV10", "program": "dft", "energy_above_hull_meV_per_atom": 0, "band_gap_eV": 1.7, "magnetic_order": "none"}, "notes_on_the_results": {"notes": ["With 2% less and more volume (steps of 0.02 in ln V), and the shape and atoms relaxed, the pressure changes by +0.56 and −0.50 GPa, which is a bulk modulus of 26.3 GPa. Each 1% of volume changes a by 0.48%, b by 0.34% and c by 0.19%.", "The r²SCAN+rVV10 gap changes by −25 meV when squeezed and by +24 meV when stretched, so dE/d ln V is 1.22 eV and dE/dP is −46.4 meV per GPa.", "The least direct gap changes by −26 meV when squeezed and by +24 meV when stretched, so its dE/d ln V is 1.24 eV and its dE/dP is −47.2 meV per GPa."]}, "run_times": {"this_property": ["r²SCAN+rVV10 relaxation in a fixed cell, 8 runs (28 atoms, 54 k-points): from 13 s (1 step) to 46 s (5 steps) on 16 vCPUs (AMD EPYC), summing to 3.7 min.", "r²SCAN+rVV10 single point with band energies, 3 runs (28 atoms, 12 k-points, bands at 21 k-points): 13 to 16 s each on 16 vCPUs (AMD EPYC), summing to 44 s.", "Together these used 71 vCPU-minutes."]}}